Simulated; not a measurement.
{"formula": "ZnBiP14", "space_group": "Pnma", "property": "relaxed structure and formation energy", "method": {"name": "r²SCAN", "program": "dft", "known_error": "On compounds other than oxides and halides in our tests, it missed measured formation enthalpies by 0.06 eV per atom and volumes by 1.6% on average. Its competing phases and elements may have used any of our builds. Put on one zero, their energies agreed within 0.13 meV per atom in nine of ten, but about one magnetic run in fifty ended in another state."}, "notes": ["A learned potential took the relaxation's first steps, and DFT finished it. No distortion of lower symmetry was looked for, except any that an order of spins or orbitals brings, so the crystal may be unstable against one.", "The hull is built from a list of measured and predicted phases of these elements, in the same method. Most of those were relaxed by a learned potential and then loosely by DFT, which in a few left the potential's cell as it was.", "Without spin–orbit coupling, which lowers free atoms of Tl, Pb, Bi and Po, the cohesive energy is too high.", "The states at the Fermi level are averaged over about 0.1 eV.", "A label such as P1 counts that element's sites, in the structure's order.", "Our list of phases has no other structure of this formula, so none was compared."], "structure": {"cell": {"a": 12.903, "b": 9.738, "c": 10.823}, "sites": [["Zn", "4c", 0.1751, 0.25, 0.0049], ["Bi", "4c", 0.3433, 0.25, 0.4216], ["P", "4c", 0.0369, 0.25, 0.1629], ["P", "4c", 0.0921, 0.25, 0.6091], ["P", "4c", 0.3173, 0.25, 0.1509], ["P", "4c", 0.4466, 0.25, 0.7772], ["P", "8d", 0.0303, 0.5767, 0.1482], ["P", "8d", 0.0606, 0.0803, 0.2938], ["P", "8d", 0.0861, 0.5793, 0.5875], ["P", "8d", 0.1382, 0.0519, 0.876], ["P", "8d", 0.1839, 0.0772, 0.6808]], "relaxed_in": "r²SCAN", "before_relaxation": {"source": "a guess, made by putting other elements into another crystal's structure, and relaxing or resizing it with learned potentials", "space_group": "Pnma", "cell": {"a": 12.994, "b": 9.76, "c": 10.82}, "sites": [["Zn", "4c", 0.1721, 0.25, 0.0067], ["Bi", "4c", 0.3277, 0.25, 0.4092], ["P", "4c", 0.0283, 0.25, 0.1563], ["P", "4c", 0.1012, 0.25, 0.6095], ["P", "4c", 0.3147, 0.25, 0.1543], ["P", "4c", 0.4559, 0.25, 0.7782], ["P", "8d", 0.0227, 0.5783, 0.1484], ["P", "8d", 0.0535, 0.0809, 0.2873], ["P", "8d", 0.0905, 0.5761, 0.5937], ["P", "8d", 0.1446, 0.0518, 0.8781], ["P", "8d", 0.1907, 0.0775, 0.6839]]}}, "values": {"formation_energy_eV_per_atom": -0.03, "energy_above_hull_meV_per_atom": 46, "cohesive_energy_eV_per_atom": 3.23, "band_gap_eV": 0.0, "states_at_fermi_level_per_eV_per_atom": 0.23, "unenhanced_sommerfeld_coefficient_mJ_per_K2_per_mol_of_atoms": 0.54, "density_g_per_cm3": 3.46, "volume_Å3_per_atom": 21.25, "magnetic_order": "none", "formation_energy_with_spin_orbit_eV_per_atom": -0.029, "band_gap_with_spin_orbit_eV": 0.0, "states_at_fermi_level_with_spin_orbit_per_eV_per_atom": 0.22, "dimensions_of_bonding": 3, "is_polar": false, "nearest_neighbours_Å": {"P–P": 2.19, "Zn–P": 2.42, "Bi–P": 2.66}, "neighbours": {"Zn": "4 P (1 at 2.42, 2 at 2.43 and 1 at 2.47 Å) [ZnP₄, with angles of 95, 105 and 122°]", "Bi": "6 P (4 at 2.66 to 2.99 and 2 at 3.39 Å) [3 more P at 3.82 to 3.86 Å]", "P1 and P3": "2 P at 2.19 to 2.20 Å (97 to 99° apart), 1 Zn at 2.42 to 2.47 Å and 1 Bi at 2.66 to 2.95 Å", "P2, P4, P6 and P7": "3 P at 2.19 to 2.29 Å", "P5": "3 P (1 at 2.20, 1 at 2.21 and 1 at 2.23 Å) and 1 Bi at 3.39 Å", "P8": "2 P at 2.20 and 2.21 Å (98° apart), 1 Zn at 2.43 Å and 1 Bi at 2.99 Å", "P9": "3 P (1 at 2.20, 1 at 2.21 and 1 at 2.22 Å)"}, "lowest_mixture_of_other_formulas": [{"formula": "P", "space_group": "P2/c", "share_of_atoms": 0.75, "formation_energy_eV_per_atom": -0.02, "lies_below_the_elements_reference": true}, {"formula": "ZnP2", "space_group": "P4_32_12", "share_of_atoms": 0.188, "formation_energy_eV_per_atom": -0.331, "structure_is_from": "the Materials Project"}, {"formula": "Bi", "share_of_atoms": 0.062}], "energy_above_that_mixture_meV_per_atom": 46}, "notes_on_the_results": {"notes": ["The values with spin–orbit coupling rest on a further run, with no atom moved. All the others leave it out. The coupling's change in the states at the Fermi level is only rough, above all near a band's edge, since its tetrahedra aren't corrected for the bands' curvature.", "Through its 4 P, Zn shares corners with 4 Bi. Through its 6 P, Bi shares corners with 4 Zn.", "The formation energy is relative to hcp Zn, rhombohedral Bi and black P (measured enthalpies usually start from red P or else from white P, which lies higher).", "The relaxed crystal is itself among the listed phases, one built by analogy with a form of ZnPbP₁₄.", "No moments survive from a start with parallel spins.", "Its Fermi level lies about 0.4 eV above a gap of about 1.2 eV, with 4 electrons between them for every 64 atoms."]}, "run_times": {"relaxation_and_ground_state": ["The learned potential PET-MAD, first guess at the structure, which DFT may not use (64 atoms): 16 s on 4 vCPUs (AMD EPYC).", "r²SCAN single point, 4 runs (64 atoms): from 17 s (36 k-points, light settings) to 34 s (36 k-points, spin-polarised, light settings) on 16 vCPUs (AMD EPYC), summing to 1.8 min.", "r²SCAN relaxation (64 atoms, 36 k-points, 10 steps): 75 s on 16 vCPUs (AMD EPYC).", "r²SCAN single point with band energies (64 atoms, 36 k-points, bands at 55 k-points): 61 s on 16 vCPUs (AMD EPYC).", "r²SCAN single point with density of states (64 atoms, 3×3×3 k-mesh, 6×6×6 k-mesh for the density of states): 57 s on 16 vCPUs (AMD EPYC).", "r²SCAN+SOC single point with density of states (64 atoms, 3×3×3 k-mesh, 6×6×6 k-mesh for the density of states): 3.5 min on 16 vCPUs (AMD EPYC).", "Together these used 2.3 vCPU-hours."]}}